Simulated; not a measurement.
{"material": "amorphous B₆₉H₂₄N₇ at 2.274 g/cm³", "family": "covalent amorphous films", "design": {"base": "B", "second": "H", "second_percent": 24, "third": "N", "third_percent": 7, "fourth": null, "fourth_percent": 0, "packing": 99}, "nominal_atomic_percent": {"B": 69.0, "H": 24.0, "N": 7.0}, "method": "One cell of this glass, which learned potentials quenched from the melt and DFT then relaxed. One cell's values scatter about the glass's. Springs hindered gas molecules from forming while it was hot, and where there is Si they also hinder any O from bonding to C or H. The density is an input. So fast a quench leaves far more dangling bonds than a real film has, and the composition may really crystallise or unmix. VASP then calculated the cells in r²SCAN+rVV10 at one k-point, without spin. A cell counts as relaxed if no force is over 0.15 eV/Å. A learned potential proposes how the ions follow a strain or a field, and directions in which it slides are pinned. That can leave one cell's modulus a fifth too high. The moduli are Voigt's averages, an upper bound. Neighbours are counted within 0.4 Å of the sum of their covalent radii but not across four-membered rings, and their means are over the atoms other than hydrogen. The mean bond length averages each kind of bond's median, and leaves out bonds to hydrogen. The formation energy is from the elements' crystals and molecules, whose runs had their own cutoff and k-meshes, with no correction. The electrons' responses are plain r²SCAN's. The spectrum is of independent electrons on a finer mesh, with the empty bands raised by HSE06's shift. The index is at 633 nm, from ε∞ in a finite field, with that spectrum's dispersion. A defect's absorption can pull a cell's index below √ε∞.", "check_against_measurements": {"summary": "Against measurements on deposited films, at their measured densities, this method's mean error, and its root-mean-square error in a change, were: Young's modulus 15% high and 31% (9 cases, and 4 with no value); index 31% high and 76% (10 cases, and 7 with no value); dielectric constant κ 4% low and 23% (13 cases, and 1 with no value). Over amorphous materials of all sorts, they were 1% high and 2% for 50 bond lengths, and 1% high and 13% for 53 coordination numbers. The index did no better than predicting no change. No formation energy or thermal conductivity was compared.", "properties": {"Young's modulus": {"bar": "missed, with an error in a change of 31%, against a bar of 22% and 143% for predicting no change", "least_change_taken_as_resolved": "37%"}, "dielectric constant κ": {"bar": "missed, with an error in a change of 23%, against a bar of 15% and 40% for predicting no change", "least_change_taken_as_resolved": "27%"}, "mean bond length": {"bar": "missed, with an error in a change of 2.7% among films, against a bar of 2% and 22% for predicting no change", "least_change_taken_as_resolved": "4%"}, "mean coordination number": {"bar": "missed, with an error in a change of 13% (15% among films), against a bar of 10% and 69% for predicting no change", "least_change_taken_as_resolved": "17%"}}, "failed": {"refractive index": "an error in a change of 76%, against a bar of 3.5% and 18% for predicting no change"}}, "caution": "Some of these results are doubtful; see the notes after them.", "atoms_in_the_cell": {"B": 84, "H": 29, "N": 9}, "density_g_per_cm3": 2.274, "youngs_modulus_gpa": 255.382, "mean_coordination": 5.774, "mean_bond_length_angstrom": 1.753, "formation_energy_ev_per_atom": 0.02, "pressure_gpa": 11.735, "bulk_modulus_gpa": 183.889, "shear_modulus_gpa": 100.66, "hse06_gap_between_levels_at_gamma_ev": 0.527, "failures": ["It gave no response to a field. The electrons didn't reach self-consistency."], "structure_from_the_learned_potential": {"cubic_cell_side_angstrom": 9.191, "positions_angstrom": {"B": [[3.257, 0.314, 6.785], [3.639, 0.808, 1.394], [0.309, 1.586, 6.499], [5.228, 8.56, 3.137], [6.835, 0.471, 8.611], [3.853, 1.96, 5.965], [8.892, 3.609, 8.585], [7.194, 6.708, 7.376], [6.978, 2.85, 6.22], [5.904, 6.161, 4.616], [8.878, 6.56, 0.523], [7.786, 1.229, 6.037], [2.006, 5.564, 7.526], [4.835, 4.794, 4.974], [8.334, 4.838, 7.511], [7.506, 1.439, 0.91], [8.173, 8.102, 2.733], [4.517, 7.241, 8.462], [6.442, 2.216, 8.995], [0.943, 8.039, 5.963], [0.529, 5.19, 8.589], [0.268, 7.574, 3.785], [1.475, 0.342, 6.737], [8.621, 6.049, 3.323], [5.4, 3.369, 4.061], [2.522, 2.788, 8.279], [0.809, 2.708, 7.754], [6.07, 6.563, 8.593], [3.6, 3.33, 6.954], [8.715, 6.481, 8.028], [1.964, 6.041, 2.124], [3.727, 6.409, 7.046], [0.748, 4.894, 2.608], [2.613, 3.35, 3.773], [9.143, 2.065, 0.367], [0.795, 3.171, 6.06], [3.107, 1.772, 4.43], [0.824, 5.431, 1.015], [3.722, 1.746, 7.635], [2.352, 0.947, 8.283], [2.314, 8.913, 5.44], [7.741, 3.121, 0.499], [5.903, 8.24, 7.946], [0.572, 1.008, 8.126], [8.668, 7.877, 6.945], [1.188, 7.309, 1.219], [6.513, 7.871, 2.257], [6.333, 5.082, 7.56], [7.266, 9.116, 5.082], [1.931, 3.901, 7.083], [8.849, 8.17, 1.061], [7.299, 7.265, 5.77], [7.744, 5.812, 4.694], [3.577, 7.624, 5.724], [2.497, 3.14, 5.511], [5.368, 3.144, 5.744], [4.041, 4.261, 3.472], [6.847, 5.587, 6.007], [4.902, 1.769, 4.647], [1.76, 7.544, 2.918], [5.854, 8.284, 5.904], [5.457, 6.872, 3.187], [1.026, 7.051, 7.357], [1.238, 6.152, 3.669], [8.499, 2.671, 5.32], [0.542, 8.65, 2.427], [7.032, 1.744, 7.455], [2.133, 6.63, 6.074], [8.55, 0.331, 0.065], [8.271, 4.353, 5.888], [3.044, 4.656, 4.755], [4.43, 8.208, 7.097], [4.086, 2.547, 3.273], [7.236, 3.518, 7.981], [4.808, 5.467, 8.261], [5.655, 0.219, 4.543], [6.897, 0.043, 3.265], [7.773, 6.828, 1.821], [8.632, 8.001, 5.187], [4.824, 7.704, 4.588], [8.434, 5.304, 1.769], [2.848, 8.702, 3.246], [8.271, 0.272, 7.541], [4.664, 4.68, 6.718]], "H": [[2.558, 3.175, 0.2], [6.587, 4.729, 1.022], [6.957, 3.961, 2.368], [0.586, 2.973, 3.547], [6.819, 2.112, 2.866], [4.265, 4.758, 2.468], [5.233, 2.032, 1.597], [3.91, 7.406, 0.267], [2.625, 5.769, 8.509], [5.39, 2.651, 9.176], [1.34, 2.962, 2.107], [1.612, 7.703, 8.127], [2.014, 7.492, 0.422], [3.99, 2.909, 1.176], [0.823, 2.058, 1.153], [6.49, 6.431, 0.491], [4.692, 6.354, 2.473], [3.421, 4.595, 0.341], [4.588, 5.413, 1.048], [3.958, 8.068, 1.661], [4.636, 1.447, 8.258], [3.074, 5.819, 1.917], [8.479, 2.528, 4.142], [0.808, 0.605, 2.535], [1.116, 5.068, 5.331], [2.326, 8.765, 0.591], [6.248, 8.337, 1.196], [8.277, 1.442, 2.809], [6.487, 3.522, 3.608]], "N": [[2.52, 0.473, 4.208], [1.883, 5.649, 4.932], [7.32, 1.314, 2.464], [4.233, 2.123, 1.803], [7.375, 4.243, 1.471], [4.418, 4.757, 0.298], [1.286, 3.484, 2.991], [4.01, 8.884, 2.282], [2.745, 0.48, 0.416]]}}, "structure_relaxed_by_dft": {"cubic_cell_side_angstrom": 9.191, "positions_angstrom": {"B": [[3.213, 0.345, 6.779], [3.681, 0.8, 1.384], [0.308, 1.577, 6.472], [5.279, 8.5, 3.14], [6.805, 0.503, 8.624], [3.772, 1.946, 5.97], [8.84, 3.633, 8.607], [7.263, 6.552, 7.399], [6.983, 2.823, 6.217], [5.971, 6.005, 4.556], [8.878, 6.589, 0.554], [7.774, 1.253, 6.083], [1.95, 5.638, 7.572], [4.869, 4.777, 4.951], [8.201, 4.855, 7.486], [7.452, 1.464, 0.923], [8.238, 8.151, 2.861], [4.541, 7.259, 8.422], [6.39, 2.25, 9.015], [0.827, 8.032, 5.739], [0.554, 5.113, 8.596], [0.404, 7.61, 3.893], [1.436, 0.355, 6.577], [8.709, 6.048, 3.409], [5.405, 3.316, 4.102], [2.522, 2.827, 8.272], [0.761, 2.703, 7.785], [6.081, 6.572, 8.568], [3.545, 3.368, 6.892], [8.77, 6.512, 8.053], [2.004, 6.033, 2.107], [3.709, 6.444, 7.059], [0.801, 4.893, 2.597], [2.612, 3.317, 3.782], [9.099, 2.093, 0.401], [0.745, 3.277, 6.055], [3.096, 1.719, 4.412], [0.814, 5.422, 1.006], [3.666, 1.748, 7.643], [2.282, 0.965, 8.306], [2.368, 8.791, 5.397], [7.696, 3.155, 0.537], [5.855, 8.314, 7.92], [0.549, 1.029, 8.154], [8.615, 7.865, 6.921], [1.203, 7.304, 1.215], [6.593, 7.924, 2.262], [6.305, 5.011, 7.564], [7.258, 0.054, 5.076], [1.777, 3.964, 7.192], [8.86, 8.193, 1.094], [7.25, 7.126, 5.802], [7.718, 5.685, 4.653], [3.593, 7.531, 5.684], [2.418, 3.071, 5.466], [5.338, 3.09, 5.794], [4.069, 4.23, 3.49], [7.039, 5.455, 6.083], [4.868, 1.725, 4.67], [1.813, 7.547, 2.878], [5.882, 8.277, 5.917], [5.605, 6.81, 3.131], [0.983, 7.116, 7.244], [1.303, 6.134, 3.673], [8.526, 2.599, 5.335], [0.594, 8.683, 2.47], [6.965, 1.784, 7.469], [2.125, 6.621, 6.056], [8.533, 0.366, 0.087], [8.331, 4.315, 5.83], [3.073, 4.617, 4.806], [4.406, 8.291, 7.062], [4.102, 2.51, 3.278], [7.203, 3.516, 8.049], [4.767, 5.477, 8.186], [5.657, 0.205, 4.569], [6.907, 0.092, 3.3], [7.817, 6.853, 1.95], [8.439, 8.059, 5.164], [4.907, 7.589, 4.622], [8.45, 5.329, 1.805], [2.929, 8.662, 3.198], [8.275, 0.245, 7.543], [4.619, 4.678, 6.642]], "H": [[2.541, 3.176, 0.213], [6.571, 4.793, 1.086], [6.95, 4.0, 2.434], [0.583, 2.992, 3.546], [6.719, 2.146, 2.86], [4.295, 4.754, 2.495], [5.245, 2.058, 1.553], [3.901, 7.394, 0.219], [2.594, 5.956, 8.509], [5.341, 2.713, 9.168], [1.329, 2.943, 2.108], [1.616, 7.828, 7.945], [1.946, 7.526, 0.336], [3.964, 2.902, 1.19], [0.758, 2.07, 1.211], [6.415, 6.397, 0.482], [4.885, 6.296, 2.352], [3.344, 4.666, 0.291], [4.603, 5.382, 0.984], [4.048, 8.041, 1.589], [4.599, 1.462, 8.255], [3.121, 5.832, 1.887], [8.552, 2.453, 4.151], [0.866, 0.64, 2.554], [1.147, 5.028, 5.309], [2.386, 8.754, 0.585], [6.383, 8.346, 1.174], [8.202, 1.572, 2.823], [6.489, 3.438, 3.635]], "N": [[2.574, 0.405, 4.172], [1.934, 5.613, 4.937], [7.262, 1.368, 2.472], [4.253, 2.113, 1.797], [7.347, 4.281, 1.528], [4.348, 4.761, 0.223], [1.298, 3.479, 2.984], [4.082, 8.844, 2.23], [2.74, 0.506, 0.441]]}}, "notes_on_the_results": {"known_limit": "A later test found that the cells of amorphous B₆₉H₂₄N₇ at 2.274 g/cm³ (a packing of 99) have partly unmixed. On average, B is 89% of the atoms in a cell's richer half and 50% in the other, where a random mix would give about 76% and 62%. The means over the cells may therefore depend on their size, and needn't be a uniform film's. "}, "run_times": ["melt and quenches on learned NEPs in LAMMPS, and an anneal on PET-MAD-S 1.6, 6 runs (120 to 122 atoms): 6,726 to 7,407 s each on 4 vCPUs (AMD EPYC).", "r²SCAN+rVV10 relaxation in VASP, 6 runs (120 to 122 atoms): 599 to 1,085 s each on 16 vCPUs (AMD EPYC, Intel Xeon).", "r²SCAN response to a field in VASP, with no result, 2 runs: 1,529 to 2,334 s each on 16 vCPUs (AMD EPYC).", "r²SCAN+rVV10 elastic constants in VASP, 6 runs (120 to 122 atoms): 883 to 1,505 s each on 16 vCPUs (AMD EPYC).", "HSE06 levels in VASP, 4 runs (120 to 122 atoms): 39 to 93 s each on 16 vCPUs (AMD EPYC, Intel Xeon).", "r²SCAN optical spectrum in VASP, 4 runs (120 to 122 atoms): 169 to 318 s each on 16 vCPUs (AMD EPYC, Intel Xeon).", "r²SCAN response to a field in VASP, 2 runs (120 to 122 atoms): 695 to 881 s each on 16 vCPUs (AMD EPYC).", "r²SCAN+rVV10 force constants in VASP, with no result: 676 s on 16 vCPUs (AMD EPYC).", "r²SCAN+rVV10 force constants in VASP (122 atoms): 1,094 s on 16 vCPUs (Intel Xeon)."]}